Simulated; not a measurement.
{"material": "amorphous Nb₂₉Ta₂₆Ti₁₄Te₃₁ oxide", "family": "optical oxide films and glasses", "design": {"base": "Nb", "second": "Ti", "second_percent": 14, "third": "Ta", "third_percent": 26, "fourth": "Te", "fourth_percent": 31}, "nominal_atomic_percent": {"Nb": 8.85, "O": 69.47, "Ta": 7.94, "Te": 9.47, "Ti": 4.27}, "method": "The learned potential PET-MAD-S 1.6 cooled 6 melts of about 100 atoms (starting temperature 3500 to 4300 K) at 77 to 96 K/ps, with its pressure corrected to DFT's, to 45% of their starting temperature, and then to 300 K in a few ps. r²SCAN+rVV10 then relaxed each glass's atoms and volume at 0 K. Springs kept the hot anions from pairing. So fast a quench leaves more disorder than a real glass has, and the composition may really crystallise or unmix. VASP then calculated the cells in r²SCAN+rVV10 at one k-point, without spin. A cell counts as relaxed if no force is over 0.15 eV/Å. A learned potential proposes how the ions follow a strain or a field, and directions in which it slides are pinned. That can leave one cell's modulus a fifth too high. The moduli are Voigt's averages, an upper bound. Neighbours are counted within 1.32 times the cation's usual distance to its three nearest anions, and their means are over the cations. The mean bond length averages each kind of bond's median. The formation energy is from the elements' crystals and molecules, whose runs had their own cutoff and k-meshes, with no correction. The electrons' responses are plain r²SCAN's. The spectrum is of independent electrons on a finer mesh, with the empty bands raised by HSE06's shift. Tauc's line is fitted where α is 30,000 to 200,000 per cm, and no gap is given where it ends well below the cells' lowest transitions. The index is at 633 nm, from ε∞ in a finite field, with that spectrum's dispersion.", "check_against_measurements": {"summary": "Against measurements on dense films and bulk glasses of oxides and oxynitrides, this method's mean error, and its root-mean-square error in a change, were: density 1% low and 5% (45 cases); Young's modulus 18% low and 21% (29 cases); index 1% high and 3% (34 cases); dielectric constant κ 3% low and 37% (76 cases); Tauc gap 13% low and 23% (31 cases, and 1 with no value). Over amorphous materials of all sorts, they were 1% high and 2% for 50 bond lengths, and 1% high and 13% for 53 coordination numbers. No formation energy or thermal conductivity was compared.", "properties": {"density": {"bar": "met", "least_change_taken_as_resolved": "12%"}, "Young's modulus": {"bar": "missed, with an error in a change of 21% (23% among films), against a bar of 11% and 64% for predicting no change", "least_change_taken_as_resolved": "26%"}, "refractive index": {"bar": "missed, with an error in a change of 4.1% among films, against a bar of 3.5% and 19% for predicting no change", "least_change_taken_as_resolved": "7%"}, "dielectric constant κ": {"bar": "missed, with an error in a change of 37% (45% among films), against a bar of 15% and 90% for predicting no change", "least_change_taken_as_resolved": "57%"}, "Tauc gap": {"bar": "missed, with an error in a change of 23%, against a bar of 9% and 39% for predicting no change", "least_change_taken_as_resolved": "26%"}, "mean bond length": {"bar": "missed, with an error in a change of 2.7% among films, against a bar of 2% and 22% for predicting no change", "least_change_taken_as_resolved": "4%"}, "mean coordination number": {"bar": "missed, with an error in a change of 13% (15% among films), against a bar of 10% and 69% for predicting no change", "least_change_taken_as_resolved": "17%"}}}, "density_g_per_cm3": {"mean": 5.477, "standard_error": 0.072, "cells": 6}, "youngs_modulus_gpa": {"mean": 65.514, "standard_error": 2.648, "cells": 6}, "refractive_index": {"mean": 2.165, "standard_error": 0.016, "cells": 4}, "static_dielectric_constant": {"mean": 19.997, "standard_error": 0.49, "cells": 4}, "tauc_gap_ev": {"mean": 3.969, "standard_error": 0.062, "cells": 4}, "mean_coordination": {"mean": 5.082, "standard_error": 0.028, "cells": 6}, "mean_bond_length_angstrom": {"mean": 1.951, "standard_error": 0.006, "cells": 6}, "formation_energy_ev_per_atom": {"mean": -2.444, "standard_error": 0.016, "cells": 6}, "reuss_lower_bound_on_youngs_modulus_gpa": 56.066, "neighbours": {"Nb": {"O": {"number": 5.679, "median_distance_angstrom": 1.97}}, "O": {"Nb": {"number": 0.724, "median_distance_angstrom": 1.97}, "Ta": {"number": 0.651, "median_distance_angstrom": 1.966}, "Te": {"number": 0.524, "median_distance_angstrom": 1.928}, "Ti": {"number": 0.337, "median_distance_angstrom": 1.916}}, "Ta": {"O": {"number": 5.766, "median_distance_angstrom": 1.966}}, "Te": {"O": {"number": 3.825, "median_distance_angstrom": 1.928}}, "Ti": {"O": {"number": 5.385, "median_distance_angstrom": 1.916}}}, "spectrum": {"note": "Near and below the gap it includes the defect states that so fast a quench leaves.", "photon_energy_ev": [3.0, 3.5, 4.0, 4.5, 5.0, 5.5, 6.0, 6.5, 7.0], "epsilon_2": [0.0, 0.0, 0.017, 0.67, 2.221, 4.269, 5.459, 5.856, 5.781]}, "notes_on_the_results": {"remarks": ["HSE06's highest filled and lowest empty levels at Γ, which may be a defect's, lie 4.14, 3.85, 4.16, 4.00 eV apart in the cells. It puts the six levels on each side of the gap 1.03 eV further apart, on average, than r²SCAN does.", "Tauc's line is fitted to the cells' mean r²SCAN spectrum of independent electrons, raised by that much, where α is 30,000 to 200,000 cm⁻¹. α first reaches 10,000 cm⁻¹ at 4.20 eV and 100,000 cm⁻¹ at 4.70 eV.", "The cells' own indices are 2.196, 2.184, 2.159, 2.122, and those cells' mean density is 5.495 g/cm³."]}, "run_times": ["melt and quench on the learned potential PET-MAD-S 1.6 (with VASP's single points, to correct its pressure), 6 runs (98 to 102 atoms): 6,983 to 10,929 s each on 4 vCPUs (AMD EPYC, Intel Xeon).", "r²SCAN+rVV10 relaxation in VASP, 6 runs (98 to 102 atoms): 693 to 5,719 s each on 16 vCPUs (AMD EPYC, Intel Xeon).", "r²SCAN response to a field in VASP, 4 runs (98 to 102 atoms): 1,352 to 3,271 s each on 16 vCPUs (AMD EPYC, Intel Xeon).", "r²SCAN+rVV10 force constants in VASP, 4 runs (98 to 102 atoms): 639 to 999 s each on 16 vCPUs (AMD EPYC, Intel Xeon).", "r²SCAN+rVV10 elastic constants in VASP, 6 runs (98 to 102 atoms): 1,157 to 1,845 s each on 16 vCPUs (AMD EPYC).", "HSE06 levels in VASP, 4 runs (98 to 102 atoms): 245 to 295 s each on 16 vCPUs (AMD EPYC, Intel Xeon).", "r²SCAN optical spectrum in VASP, 4 runs (98 to 102 atoms): 737 to 1,190 s each on 16 vCPUs (AMD EPYC, Intel Xeon).", "r²SCAN response to a field in VASP (again, by damped steps, as the Born charges had missed their sum rule), 3 runs (98 to 102 atoms): 2,145 to 5,924 s each on 16 vCPUs (AMD EPYC, Intel Xeon)."]}